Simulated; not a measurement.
{"formula": "ScTiNi4Ga2", "space_group": "P-6m2", "property": "electric field gradients and quadrupole couplings", "method": {"name": "r²SCAN", "program": "our DFT code", "known_error": "In our tests on 74 crystals, 83 quadrupole couplings of various elements lay typically 10% from the measured ones, and within 25% four times in five, though small ones can be far off."}, "notes": ["The gradients are for atoms at rest. Vzz is the tensor's principal value of largest size. A coupling is the size of eQVzz/h, for the isotope's tabulated quadrupole moment Q (Stone, IAEA, INDC(NDS)-0833, 2021). A site's number counts its element's sites in the structure's order."], "caution": "Some of these results are doubtful; see the notes after them.", "structure": {"cell": {"a": 4.009, "c": 7.841}, "sites": [["Sc", "1a", 0, 0, 0], ["Ti", "1d", "1/3", "2/3", 0.5], ["Ni", "2g", 0, 0, 0.3442], ["Ni", "2h", "1/3", "2/3", 0.1771], ["Ga", "2i", "2/3", "1/3", 0.2577]], "relaxed_in": "r²SCAN", "starting_structure": "a calculated one from the Open Quantum Materials Database"}, "values": {"sites": {"Sc": {"Vzz_1e21_V_per_m2": -2.74, "asymmetry": 0.0, "isotope": "45Sc", "quadrupole_coupling_size_MHz": 14.6, "highest_NQR_line_MHz": 3.12}, "Ti": {"Vzz_1e21_V_per_m2": -3.37, "asymmetry": 0.0, "isotope": "49Ti", "quadrupole_coupling_size_MHz": 20.1, "highest_NQR_line_MHz": 4.32}, "Ni1": {"Vzz_1e21_V_per_m2": -4.53, "asymmetry": 0.0, "isotope": "61Ni", "quadrupole_coupling_size_MHz": 17.7, "highest_NQR_line_MHz": 8.87}, "Ni2": {"Vzz_1e21_V_per_m2": -1.76, "asymmetry": 0.0, "isotope": "61Ni", "quadrupole_coupling_size_MHz": 6.89, "highest_NQR_line_MHz": 3.44}, "Ga": {"Vzz_1e21_V_per_m2": 11.5, "asymmetry": 0.0, "Vzz_axis": "along c", "isotope": "69Ga", "quadrupole_coupling_size_MHz": 47.3, "highest_NQR_line_MHz": 23.7}}}, "ground_state": {"method": "r²SCAN", "program": "our DFT code", "energy_above_hull_meV_per_atom": 36, "magnetic_order": "none"}, "notes_on_the_results": {"notes": ["By Löwdin's projections, Ga's p orbital along the axis of Vzz holds 0.81 electrons, and the two across it 0.99 each on average. These counts move charge from anions to cations, so they compare only between sites with like neighbours, and to about 0.03 electron. In our tests an imbalance of under 0.2 electron followed the gradient poorly.", "The gradient at Ni1 and Ni2 is less sure than the known error says. In our repeats of gradients over 0.3 × 10²¹ V/m² that passed our other checks, our DFT code's and VASP's sizes differed by over a quarter at 17 of 48 sites of Ni and 12 of 44 of Ir, against 4% of all others.", "At Sc, Ti, Ni1 and Ni2, a coarser mesh of k-points may change the gradient by up to a quarter, or by 0.04 × 10²¹ V/m² where it is small."]}, "run_times": {"this_property": ["Our DFT code, r²SCAN single point with electric field gradients (8 atoms, 4,400 k-points): 30 s on 16 vCPUs (AMD EPYC).", "Our DFT code, r²SCAN single point with electric field gradients (8 atoms, 2,048 k-points): 68 s on 4 vCPUs (AMD EPYC).", "Our DFT code, r²SCAN single point (8 atoms, 1,008 k-points): 38 s on 4 vCPUs (AMD EPYC).", "Together these used 15 vCPU-minutes."]}}